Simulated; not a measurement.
{"formula": "CeRh3", "space_group": "Pm-3m", "property": "formation and cohesive energy", "units": {"formation energy": "eV per atom", "cohesive energy": "eV per atom"}, "notes": ["The measured volume is a single paper's, mostly at room temperature, and other papers' can differ from it by 1 or 2%.", "These energies are for 0 K, without zero-point motion, and without spin–orbit coupling unless their method names it.", "The starting structure is a measured one from the Crystallography Open Database, with 4 atoms in the primitive cell.", "Each ground state has the lowest of a few collinear magnetic orders, which needn't be the real crystal's.", "A method without structure_from relaxed the crystal itself. Its time sums all of its runs on this crystal, with any search of magnetic orders. A method with structure_from starts from that ground state, whose runs its time leaves out, and so does one with relaxed_again_from, which then relaxes the crystal by its own method. Runs on elements and free atoms, which many crystals share, are mostly left out too. Machines differ, so like runs' times can differ severalfold. K-points are counted before symmetry."], "calculated": {"learned potentials": [{"method": "MACE-MPA-0 (a learned potential that was trained on PBE), at its own relaxed structure and not DFT's", "program": "UPET 0.3.1; MACE 0.3.16; ASE 3.30", "values": {"formation energy": -0.641}, "vCPU_hours": 0.35, "longest_run": "The learned potentials MACE-MPA-0, PET-OMat and PET-OMATPES, relaxation in each (36 atoms): 35 s on 4 vCPUs (AMD EPYC)", "time_is_shared_with": ["PET-OMATPES", "PET-OMat"]}, {"method": "PET-OMat (a learned potential that was trained on PBE), at its own relaxed structure and not DFT's", "program": "UPET 0.3.1; MACE 0.3.16; ASE 3.30", "values": {"formation energy": -0.613}, "vCPU_hours": 0.35, "longest_run": "The learned potentials MACE-MPA-0, PET-OMat and PET-OMATPES, relaxation in each (36 atoms): 35 s on 4 vCPUs (AMD EPYC)", "time_is_shared_with": ["PET-OMATPES", "MACE-MPA-0"]}, {"method": "PET-OMATPES (a learned potential that was trained on r²SCAN), at its own relaxed structure and not DFT's", "program": "UPET 0.3.1; MACE 0.3.16; ASE 3.30", "values": {"formation energy": -0.664}, "vCPU_hours": 0.35, "longest_run": "The learned potentials MACE-MPA-0, PET-OMat and PET-OMATPES, relaxation in each (36 atoms): 35 s on 4 vCPUs (AMD EPYC)", "time_is_shared_with": ["PET-OMat", "MACE-MPA-0"]}], "the local density approximation": [{"method": "LDA", "program": "our DFT code", "notes": ["Its PAW files were made for PBE, and in tests two programs' LDA formation energies typically differed by 0.01 eV per atom, and by 0.02 in oxides."], "values": {"formation energy": -0.582}, "volume_above_measured_percent": -4.0, "magnetic_order": "none", "vCPU_hours": 0.34, "longest_run": "Our DFT code, LDA single point (8 atoms, 432 k-points, spin-polarised, light settings): 72 s on 4 vCPUs (Intel Xeon)"}], "GGAs": [{"method": "AM05", "program": "VASP 6.6.1", "values": {"formation energy": -0.576}, "volume_above_measured_percent": -2.3, "magnetic_order": "none"}, {"method": "BLYP", "program": "our DFT code", "values": {"formation energy": -0.68}, "volume_above_measured_percent": 9.4, "magnetic_order": "none", "vCPU_hours": 0.34, "longest_run": "Our DFT code, BLYP single point (8 atoms, 216 k-points, spin-polarised, light settings): 61 s on 4 vCPUs (Intel Xeon)"}, {"method": "PBE", "program": "VASP 6.6.1", "values": {"formation energy": -0.611}, "volume_above_measured_percent": 2.8, "magnetic_order": "none"}, {"method": "PBE", "program": "our DFT code", "values": {"formation energy": -0.614}, "volume_above_measured_percent": 2.8, "magnetic_order": "none", "vCPU_hours": 0.29, "longest_run": "Our DFT code, PBE single point (8 atoms, 216 k-points, spin-polarised, light settings): 51 s on 4 vCPUs (Intel Xeon)"}, {"method": "PBEsol", "program": "our DFT code", "values": {"formation energy": -0.588}, "volume_above_measured_percent": -1.8, "magnetic_order": "none", "vCPU_hours": 0.1, "longest_run": "Our DFT code, PBEsol relaxation (4 atoms, 3,456 k-points, 4 steps): 40 s on 4 vCPUs (Intel Xeon)"}, {"method": "PBEsol", "program": "VASP 6.6.1", "values": {"formation energy": -0.586}, "volume_above_measured_percent": -1.8, "magnetic_order": "none"}, {"method": "revPBE", "program": "our DFT code", "values": {"formation energy": -0.619}, "volume_above_measured_percent": 4.3, "magnetic_order": "none", "vCPU_hours": 0.27, "longest_run": "Our DFT code, revPBE single point (8 atoms, 216 k-points, spin-polarised, light settings): 51 s on 4 vCPUs (Intel Xeon)"}, {"method": "RPBE", "program": "our DFT code", "values": {"formation energy": -0.621}, "volume_above_measured_percent": 5.0, "magnetic_order": "none", "vCPU_hours": 0.29, "longest_run": "Our DFT code, RPBE single point (8 atoms, 216 k-points, spin-polarised, light settings): 51 s on 4 vCPUs (Intel Xeon)"}], "GGAs with dispersion forces": [{"method": "BEEF-vdW", "program": "VASP 6.6.1", "values": {"formation energy": -0.632}, "volume_above_measured_percent": 5.1, "magnetic_order": "none"}, {"method": "optB86b-vdW", "program": "VASP 6.6.1", "values": {"formation energy": -0.614}, "volume_above_measured_percent": 0.6, "magnetic_order": "none"}, {"method": "optB88-vdW", "program": "VASP 6.6.1", "values": {"formation energy": -0.643}, "volume_above_measured_percent": 3.1, "magnetic_order": "none"}, {"method": "PBE+D3", "program": "our DFT code", "values": {"formation energy": -0.612}, "volume_above_measured_percent": -0.8, "magnetic_order": "none", "vCPU_hours": 0.11, "longest_run": "Our DFT code, PBE+D3 relaxation (4 atoms, 3,456 k-points, 4 steps): 41 s on 4 vCPUs (Intel Xeon)"}, {"method": "rev-vdW-DF2", "program": "VASP 6.6.1", "values": {"formation energy": -0.618}, "volume_above_measured_percent": 0.9, "magnetic_order": "none"}, {"method": "revPBE+D3", "program": "our DFT code", "values": {"formation energy": -0.604}, "volume_above_measured_percent": -2.3, "magnetic_order": "none", "vCPU_hours": 0.11, "longest_run": "Our DFT code, revPBE+D3 relaxation (4 atoms, 3,456 k-points, 4 steps): 42 s on 4 vCPUs (Intel Xeon)"}, {"method": "rVV10", "program": "VASP 6.6.1", "values": {"formation energy": -0.621}, "volume_above_measured_percent": 6.5, "magnetic_order": "none"}, {"method": "vdW-DF-cx", "program": "VASP 6.6.1", "values": {"formation energy": -0.6}, "volume_above_measured_percent": -1.0, "magnetic_order": "none"}, {"method": "vdW-DF2", "program": "VASP 6.6.1", "values": {"formation energy": -0.693}, "volume_above_measured_percent": 14.1, "magnetic_order": "none"}, {"method": "vdW-DF3-opt2", "program": "VASP 6.6.1", "values": {"formation energy": -0.617}, "volume_above_measured_percent": 0.6, "magnetic_order": "none"}, {"method": "BEEF-vdW, with its ensemble's spread", "program": "VASP 6.6.1", "relaxed_again_from": "r²SCAN", "uncertainty_of_the_calculation": {"formation energy": 0.07}, "values": {"formation energy": -0.632}}], "meta-GGAs": [{"method": "LAK", "program": "VASP 6.6.1", "values": {"formation energy": -0.624}, "volume_above_measured_percent": 6.9, "magnetic_order": "none"}, {"method": "MS2", "program": "VASP 6.6.1", "values": {"formation energy": -0.599}, "volume_above_measured_percent": -1.5, "magnetic_order": "none"}, {"method": "OFR2", "program": "VASP 6.6.1", "notes": ["In our tests this functional took one or more elements, which it isn't run on, to energies that seem too low by over 0.1 eV per atom. A compound could do the same."], "values": {"formation energy": -0.601}, "volume_above_measured_percent": -1.0, "magnetic_order": "none"}, {"method": "revTPSS", "program": "VASP 6.6.1", "notes": ["In our tests this functional took one or more elements, which it isn't run on, to energies that seem too low by over 0.1 eV per atom. A compound could do the same."], "values": {"formation energy": -0.579}, "volume_above_measured_percent": -1.4, "magnetic_order": "none"}, {"method": "r²SCAN", "program": "our DFT code", "values": {"formation energy": -0.656, "cohesive energy": 5.73}, "volume_above_measured_percent": 0.6, "magnetic_order": "none", "vCPU_hours": 0.62, "longest_run": "Our DFT code, r²SCAN single point (8 atoms, 216 k-points, spin-polarised, light settings): 79 s on 4 vCPUs (Intel Xeon)"}, {"method": "r²SCAN", "program": "VASP 6.6.1", "values": {"formation energy": -0.656, "cohesive energy": 5.72}, "volume_above_measured_percent": 0.8, "magnetic_order": "none"}, {"method": "r²SCAN+D3", "program": "our DFT code", "values": {"formation energy": -0.653}, "volume_above_measured_percent": -0.9, "magnetic_order": "none", "vCPU_hours": 0.67, "longest_run": "Our DFT code, r²SCAN+D3 single point (8 atoms, 216 k-points, spin-polarised, light settings): 89 s on 4 vCPUs (Intel Xeon)"}, {"method": "r²SCAN+D4", "program": "our DFT code", "values": {"formation energy": -0.647}, "volume_above_measured_percent": -0.4, "magnetic_order": "none", "vCPU_hours": 0.62, "longest_run": "Our DFT code, r²SCAN+D4 single point (8 atoms, 216 k-points, spin-polarised, light settings): 81 s on 4 vCPUs (Intel Xeon)"}, {"method": "r²SCAN+rVV10", "program": "our DFT code", "values": {"formation energy": -0.648, "cohesive energy": 6.1}, "volume_above_measured_percent": -0.6, "magnetic_order": "none", "vCPU_hours": 0.41, "longest_run": "Our DFT code, r²SCAN+rVV10 relaxation (4 atoms, 9×9×9 k-mesh, spin-polarised, 5 steps): 1.7 min on 4 vCPUs (Intel Xeon)"}, {"method": "r²SCAN-L", "program": "VASP 6.6.1", "notes": ["In our tests this functional took one or more elements, which it isn't run on, to energies that seem too low by over 0.1 eV per atom. A compound could do the same."], "values": {"formation energy": -0.63}, "volume_above_measured_percent": 3.2, "magnetic_order": "none"}, {"method": "SCAN", "program": "VASP 6.6.1", "values": {"formation energy": -0.656}, "volume_above_measured_percent": -0.5, "magnetic_order": "none"}], "hybrid functionals": [{"method": "B3LYP", "program": "our DFT code", "notes": ["Elemental Ce has several states of the f electrons in B3LYP, and we haven't checked that the lowest is found. So a formation energy is less sure than usual."], "values": {"formation energy": -0.733}, "volume_above_measured_percent": 4.6, "magnetic_order": "ferromagnetic, too faint to trust", "vCPU_hours": 4.5, "longest_run": "Our DFT code, B3LYP single point (4 atoms, 500 k-points, spin-polarised): 3.6 min on 16 vCPUs (AMD EPYC)", "notes_on_the_results": {"notes": ["Its formation energy is from double hcp Ce (space group P6_3/mmc, ferromagnetic in the lowest state that our search found in B3LYP; B3LYP puts this form 18 meV per atom lower than fcc Ce) and fcc Rh (space group Fm-3m)."]}}, {"method": "HSE06", "program": "our DFT code", "notes": ["Elemental Ce has several states of the f electrons in HSE06, and we haven't checked that the lowest is found. So a formation energy is less sure than usual."], "values": {"formation energy": -0.702}, "volume_above_measured_percent": -1.3, "magnetic_order": "none", "vCPU_hours": 2.7, "longest_run": "Our DFT code, HSE06 relaxation (4 atoms, 500 k-points, 5 steps): 3.4 min on 16 vCPUs (Intel Xeon)", "notes_on_the_results": {"notes": ["Its formation energy is from distorted fcc Ce (space group I4/mmm, ferromagnetic in the lowest state that our search found in HSE06) and fcc Rh (space group Fm-3m)."]}}, {"method": "HSE06+D3", "program": "our DFT code", "notes": ["Elemental Ce has several states of the f electrons in HSE06+D3, and we haven't checked that the lowest is found. So a formation energy is less sure than usual."], "values": {"formation energy": -0.79}, "volume_above_measured_percent": -5.6, "magnetic_order": "none", "vCPU_hours": 2.3, "longest_run": "Our DFT code, HSE06+D3 relaxation (4 atoms, 500 k-points, 6 steps): 3.5 min on 16 vCPUs (Intel Xeon)", "notes_on_the_results": {"notes": ["Its formation energy is from distorted fcc Ce (space group I4/mmm, ferromagnetic in the lowest state that our search found in HSE06+D3) and fcc Rh (space group Fm-3m)."]}}, {"method": "HSEsol", "program": "our DFT code", "notes": ["Elemental Ce has several states of the f electrons in HSEsol, and we haven't checked that the lowest is found. So a formation energy is less sure than usual."], "values": {"formation energy": -0.733}, "volume_above_measured_percent": -3.8, "magnetic_order": "none", "vCPU_hours": 2.6, "longest_run": "Our DFT code, HSEsol single point (4 atoms, 500 k-points, spin-polarised): 2.8 min on 16 vCPUs (AMD EPYC)", "notes_on_the_results": {"notes": ["Its formation energy is from fcc Ce (space group Fm-3m, ferromagnetic in the lowest state that our search found in HSEsol) and fcc Rh (space group Fm-3m)."]}}, {"method": "PBE0", "program": "our DFT code", "notes": ["Elemental Ce has several states of the f electrons in PBE0, and we haven't checked that the lowest is found. So a formation energy is less sure than usual."], "values": {"formation energy": -0.727}, "volume_above_measured_percent": -1.1, "magnetic_order": "none", "vCPU_hours": 2.4, "longest_run": "Our DFT code, PBE0 single point (4 atoms, 500 k-points, spin-polarised): 3.6 min on 16 vCPUs (AMD EPYC)", "notes_on_the_results": {"notes": ["Its formation energy is from double hcp Ce (space group P6_3/mmc, ferromagnetic in the lowest state that our search found in PBE0; PBE0 puts this form 16 meV per atom lower than fcc Ce) and fcc Rh (space group Fm-3m)."]}}, {"method": "r²SCAN0", "program": "our DFT code", "notes": ["Elemental Ce has several states of the f electrons in r²SCAN0, and we haven't checked that the lowest is found. So a formation energy is less sure than usual."], "values": {"formation energy": -0.722}, "volume_above_measured_percent": -2.0, "magnetic_order": "none", "vCPU_hours": 2.2, "longest_run": "Our DFT code, r²SCAN0 single point (4 atoms, 500 k-points, spin-polarised): 1.8 min on 16 vCPUs (AMD EPYC)", "notes_on_the_results": {"notes": ["Its formation energy is from distorted fcc Ce (space group I4/mmm, ferromagnetic in the lowest state that our search found in r²SCAN0) and fcc Rh (space group Fm-3m)."]}}, {"method": "r²SCANh", "program": "our DFT code", "notes": ["Elemental Ce has several states of the f electrons in r²SCANh, and we haven't checked that the lowest is found. So a formation energy is less sure than usual."], "values": {"formation energy": -0.714}, "volume_above_measured_percent": -0.5, "magnetic_order": "none", "vCPU_hours": 2.8, "longest_run": "Our DFT code, r²SCANh relaxation (4 atoms, 500 k-points, 5 steps): 4.7 min on 16 vCPUs (Intel Xeon)", "notes_on_the_results": {"notes": ["Its formation energy is from double hcp Ce (space group P6_3/mmc, ferrimagnetic in the lowest state that our search found in r²SCANh; r²SCANh puts this form 228 meV per atom lower than fcc Ce) and fcc Rh (space group Fm-3m)."]}}], "the RPA": [{"method": "RPA", "program": "VASP 6.6.1", "structure_from": "r²SCAN", "uncertainty_of_the_calculation": {"formation energy": 0.04}, "notes": ["The RPA's orbitals, r²SCAN's and not PBEsol's, were chosen here partly because they matched measured energies and volumes slightly better, in tests that may have included this crystal."], "values": {"formation energy": -0.63}}]}, "without_a_value": [{"methods": ["r²SCAN in ABINIT"], "why": "Our set-up doesn't run it."}, {"methods": ["AFQMC on cohesion, on r²SCAN in our DFT code"], "why": "Our set-up doesn't run it: This set-up of AFQMC has no energy for a free atom of Ce."}, {"methods": ["diffusion Monte Carlo on cohesion, on r²SCAN in our DFT code"], "why": "Our set-up doesn't run it: This tool has no energy for a free atom of Ce."}]}